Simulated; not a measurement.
{"formula": "AgHg3SbO6", "space_group": "R-3c", "property": "large polarons", "method": {"name": "r²SCAN, by Fröhlich's model and Feynman's solution of it, from the band masses, the Born charges and the vibrations at Γ", "program": "dft", "known_error": "In our tests on six simple semiconductors and halides, the electrons' coupling lay within 20% of the value that follows from measurements in five (listed by Devreese, arXiv:cond-mat/0004497) and was half of it in CuCl (whose measured phonon we took from memory), and holes, edges of d or f bands and compounds of Pb, Bi or Po weren't tested."}, "notes": ["Spin–orbit coupling is left out. Where an edge is made of the levels of Hg or Sb, other than s levels, it can change that carrier's mass severalfold, and the other values change with the mass.", "Masses are in electron masses, at the polar phonons' energy from each band edge, and α is the Fröhlich coupling. The model leaves out short-range forces, which can trap a carrier whatever its α.", "The remaining notes are on the crystal's structure and ground state.", "r²SCAN puts Cu's and Ag's filled d levels too high, so such a compound's gap is typically 0.8 to 1.5 eV too narrow, and can close."], "caution": "Some of these results are doubtful; see the notes after them.", "values": {"electron_frohlich_coupling": null, "electron_polaron_binding_meV": null, "electron_polaron_mass_m_e": null, "hole_frohlich_coupling": null, "hole_polaron_binding_meV": null, "hole_polaron_mass_m_e": null, "mean_longitudinal_polar_phonon_meV": null}, "structure": {"cell": {"a": 9.655, "c": 12.609}, "sites": [["Ag", "6a", 0, 0, 0.25], ["Hg", "18e", 0.3427, 0, 0.25], ["Sb", "6b", 0, 0, 0], ["O", "36f", 0.0914, 0.193, 0.4062]], "relaxed_in": "r²SCAN", "starting_structure": "a measured one from the Crystallography Open Database"}, "ground_state": {"method": "r²SCAN", "program": "dft", "energy_above_hull_meV_per_atom": 16, "magnetic_order": "none"}, "notes_on_the_results": {"notes": ["A polar vibration is so soft that the coupling depends on small errors in the forces. The lowest polar one lies at 27 cm⁻¹, and its kinetic energy is 84% Ag. Adding (2.5 meV)² to the square of each vibration's energy changes the coupling by more than our limit of 8%.", "ε∞ is 4.80 and ε₀ is 11.9, and 1/ε∞ − 1/ε₀, as a mean over directions, is 0.124. The longitudinal polar modes that screen most lie between 4 and 82 meV. One mean stands for them only roughly. Of all this, only ε∞ counts as a value.", "Electrons, at Γ: the conductivity mass is 0.71, and α uses ⟨√m⟩² = 0.72. Summed over the polar modes, α is 2.74, and with a mean phonon of 27 meV the length √(ħ/2mω) is 14.0 Å. The polaron is bound by 77.4 meV, and its mass is 1.3. None of these numbers for the electrons counts as a value, since they rest on that soft vibration.", "Holes, at Γ: the conductivity mass is 1.9, and α uses ⟨√m⟩² = 2.1, over 2 bands. Summed over the polar modes, α is 4.90, and with a mean phonon of 26 meV the length √(ħ/2mω) is 8.3 Å. The polaron is bound by 136 meV, and its mass is 13. With the band's anisotropy, the coupling is taken to add to the polaron's mass as α = 5.95 would in a round band. The bands' mixing, which is left out, would make the polaron heavier. By direction and band, the masses run from about 0.69 to 7.7 or more, so one mass stands for them only roughly. The polaron's mass is unsure, since at so strong a coupling it rises steeply with any error in α, and the carrier may trap itself. None of these numbers for the holes counts as a value, since they rest on that soft vibration.", "With so narrow a calculated gap, ε∞ and a light band's mass can be far off, and the polarons' values with them."]}, "run_times": {"this_property": ["r²SCAN DFPT Γ-point phonons, permittivity and Born charges with their ground state (22 atoms, 80 k-points, further k-points of its own for the field's response): 91 s on 16 vCPUs (AMD EPYC).", "r²SCAN DFPT Γ-point phonons with their ground state (22 atoms, 250 k-points): 2.7 min on 16 vCPUs (AMD EPYC).", "r²SCAN single point with band energies (22 atoms, 32 k-points, bands at 56 k-points): 13 s on 16 vCPUs (AMD EPYC).", "Together these used 71 vCPU-minutes."]}}